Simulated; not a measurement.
{"formula": "Ni3Te2", "space_group": "C2/m", "property": "optical response and colour of a metal", "method": {"name": "r²SCAN+rVV10", "program": "dft", "known_error": "In our tests on 21 metals, its reflectance near 633 nm missed the measured one by 4 percentage points in the median, but by 19 to 28 in copper, TiN and AuAl₂, and in an earlier test by 38 in VN."}, "notes": ["The spectrum is that of independent particles, without local fields or spin–orbit coupling. The free electrons' damping isn't calculated, but taken as 0.1 eV. The transitions between bands are smeared by 0.1 eV, and their lifetimes, which would smooth peaks and dips, are left out.", "A reflectance is a flat surface's at normal incidence, and the colour is that of its mirror reflection in daylight. They and ε are means over polarisations. The film is free-standing and has that mean ε, and the sunlight is AM1.5G. The sphere is far smaller than the wavelength, and a value for a range is a mean over photon energy. The dip is the lowest clear local minimum from 390 to 750 nm, and its place is only rough.", "Local fields would change ε most for light polarised perpendicular to its layers.", "The lowest plasmon is taken as the first energy at which ε₁ rises through zero with an ε₂ under 2, or under 5 if that zero is sharp. The strongest peak of energy loss can lie far higher. Over 8 eV ε₁ often grazes zero, so the plasmon can be many eV wide, and another zero could have counted. Its energy hasn't been tested against measurement."], "caution": "The crystal's structure or ground state is in some doubt; see the notes after the results.", "structure": {"cell": {"a": 6.793, "b": 3.979, "c": 7.008, "beta": 108.18}, "sites": [["Ni", "2a", 0, 0, 0], ["Ni", "4i", 0.3762, 0, 0.1234], ["Te", "4i", 0.2395, 0, 0.726]], "relaxed_in": "r²SCAN+rVV10", "starting_structure": "a calculated one from the Alexandria database"}, "values": {"unscreened_plasma_energy_of_free_electrons_eV": 4.67, "least_unscreened_plasma_energy_over_polarisations_eV": 3.47, "polarisation_of_plasmon_and_onset": "in the direction in which the crystal conducts best", "lowest_plasmon_eV": 17.67, "interband_onset_eV": null, "reflectance_percent": {"450 nm": 38, "550 nm": 41, "633 nm": 44, "650 nm": 43}, "permittivity_at_633_nm": {"ε1": -1.3, "ε2": 10}, "dip_in_reflectance": {"wavelength_nm": 480, "reflectance_percent": 35}, "interband_ε2": {"0.5 eV": 47, "0.75 eV": 42, "1 eV": 31, "1.25 eV": 17, "1.5 eV": 7.6, "2 eV": 10, "3 eV": 6.7, "5 eV": 7.3}, "plasmonic_quality_−ε1/ε2_at_633_nm": 0.12, "colour_CIELAB": {"L*": 70, "a*": 2, "b*": 4, "C*": 5}, "sunlight_absorbed_by_an_opaque_piece_percent": 44, "daylight_through_a_10_nm_film_percent": 43, "width_of_hyperbolic_range_eV": 0.0, "absorption_of_a_small_sphere_in_water_um2_per_um3": {"400 to 700 nm": 23, "700 to 1350 nm": 10}, "mean_interband_ε2_from_800_to_2500_nm": 28}, "ground_state": {"method": "r²SCAN+rVV10", "program": "dft", "energy_above_hull_meV_per_atom": 26, "magnetic_order": "none"}, "notes_on_the_results": {"notes": ["The free electrons' plasma energy is 4.67 eV (5.2 along b, 5.1 along a and 3.5 perpendicular to the ab plane). The plasmon is given for light polarised in the direction in which the crystal conducts best. That polarisation's ε₁ first rises through zero at 3.52 eV, but with an ε₂ of 5.7 that is too damped to count as a plasmon. The lowest zero that is sharp, or has little loss, is the plasmon at 17.67 eV.", "Up to 8 eV, the mean ε₂ of the transitions between bands has local peaks of 10 at 2.0 eV, 9.1 at 4.3 eV and 7.9 at 7.4 eV. For light polarised in the direction in which the crystal conducts best, the ε₂ of the transitions between bands is already over 1 at 0.3 eV, the lowest energy that is looked at, so no onset is given. A clear window, in which it stays under 1 just above the plasmon, is looked for only where the plasmon lies under 5 eV.", "At 633 nm, by axis, ε is −2.3 + 13i along b, −1.7 + 13i at 3° from a and 0.23 + 5.6i nearly perpendicular to the ab plane. Depending on the polarisation, the reflectance runs from 32 to 51%, a contrast of 19 points.", "Between 0.5 and 5 eV, a small sphere of it in water absorbs with its most prominent peak at 3.48 eV, where its cross-section for each volume is 36 μm² per μm³ and ε is −0.29 + 6.1i for the polarisation that absorbs most. By 5 eV that cross-section has risen further, to 53. The sphere's plasmon needs ε₁ near −3.5 and a small ε₂.", "From 1.86 eV to 3.52 eV, ε₁ is negative for one polarisation and positive for another, and that is the widest of several such stretches. But to count as hyperbolic it has to be larger in size than ε₂ in both, and no such range is 0.05 eV wide. Within that stretch it comes nearest at 2.36 eV, where ε is −3.4 + 11i along b and 2.5 + 3.2i perpendicular to the ab plane.", "The remaining notes are on the crystal's structure and ground state.", "The crystal's relaxation began in space group P-3m1 with 5 atoms in the primitive cell, and didn't keep that symmetry.", "The crystal lies 26 meV per atom above another structure of this formula, one built by analogy with a form of Ni₃Se₂, in space group R32.", "Another structure of this formula, a measured one (COD 1533591) in space group P2_1/m, lies 17 meV per atom below the crystal."]}, "run_times": {"this_property": ["r²SCAN+rVV10 single point with independent-particle optics (5 atoms, 720 k-points, 180-point k-mesh for the optics, 87 bands, k·p interpolation between the k-points): 75 s on 4 vCPUs (Intel Xeon)."]}}